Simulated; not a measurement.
{"formula": "Y3Zn2In", "space_group": "P4/mmm", "property": "relaxed structure and formation energy", "method": {"name": "r²SCAN", "program": "dft", "known_error": "On alloys and other crystals with few anions or none in our tests, it missed measured formation enthalpies by 0.05 eV per atom and volumes by 1.5% on average. Its competing phases and elements may have used any of our builds. Put on one zero, their energies agreed within 0.13 meV per atom in nine of ten, but about one magnetic run in fifty ended in another state."}, "notes": ["A learned potential took the relaxation's first steps, and DFT finished it. No distortion of lower symmetry was looked for, except any that an order of spins or orbitals brings, so the crystal may be unstable against one.", "In our tests the cohesive energies of 22 transition metals missed by 0.4 eV per atom on average, and a compound carries its elements' errors in proportion.", "The states at the Fermi level are averaged over about 0.1 eV.", "A label such as Y1 counts that element's sites, in the structure's order.", "The formation energy is relative to hcp Y (ferromagnetic in r²SCAN, unlike the real metal; the moments lower that metal by about 40 meV per Y atom), hcp Zn and tetragonal In.", "Our list of phases has no other structure of this formula, so none was compared."], "values": {"formation_energy_eV_per_atom": -0.472, "energy_above_hull_meV_per_atom": 16, "cohesive_energy_eV_per_atom": 3.42, "band_gap_eV": 0.0, "states_at_fermi_level_per_eV_per_atom": 0.66, "unenhanced_sommerfeld_coefficient_mJ_per_K2_per_mol_of_atoms": 1.56, "density_g_per_cm3": 5.94, "volume_Å3_per_atom": 23.89, "magnetic_order": "antiferromagnetic", "kind_of_order_is_decided_in_this_method": true, "net_moment_μB_per_formula_unit": 0.0, "dimensions_of_bonding": 3, "is_polar": false, "nearest_neighbours_Å": {"Y–Zn": 3.06, "Y–In": 3.27}, "neighbours": {"Y1": "8 Zn at 3.06 Å and 6 Y (2 at 3.55 and 4 at 3.57 Å)", "Y2": "4 Zn at 3.11 Å, 4 In at 3.27 Å and 5 Y (1 at 3.55 and 4 at 3.57 Å)", "Zn": "8 Y (4 at 3.06 and 4 at 3.11 Å)", "In": "8 Y at 3.27 Å and 4 In at 3.57 Å"}, "shortest_distances_of_other_pairs_Å": {"Zn–Zn": 3.44, "Zn–In": 3.9}, "lowest_mixture_of_other_formulas": [{"formula": "Y3In2", "space_group": "I4/mcm", "share_of_atoms": 0.417, "formation_energy_eV_per_atom": -0.592, "structure_is_by_analogy": true}, {"formula": "YZn", "space_group": "Pm-3m", "share_of_atoms": 0.333, "formation_energy_eV_per_atom": -0.385, "structure_is_from": "the Materials Project"}, {"formula": "YZn2", "space_group": "Imma", "share_of_atoms": 0.25, "formation_energy_eV_per_atom": -0.453, "structure_is_by_analogy": true}], "energy_above_that_mixture_meV_per_atom": 16}, "structure": {"cell": {"a": 3.568, "c": 11.255}, "sites": [["Y", "1a", 0, 0, 0], ["Y", "2g", 0, 0, 0.3151], ["Zn", "2h", 0.5, 0.5, 0.153], ["In", "1d", 0.5, 0.5, 0.5]], "relaxed_in": "r²SCAN", "before_relaxation": {"source": "a calculated one from the Alexandria database", "space_group": "P4/mmm", "cell": {"a": 3.591, "c": 11.245}, "sites": [["Y", "1a", 0, 0, 0], ["Y", "2g", 0, 0, 0.3153], ["Zn", "2h", 0.5, 0.5, 0.1544], ["In", "1d", 0.5, 0.5, 0.5]]}}, "notes_on_the_results": {"notes": ["The hull is built from a list of measured and predicted phases of these elements, in the same method. Most of those were relaxed by a learned potential and then loosely by DFT, which in a few left the potential's cell as it was. Unlike the crystal, the competing phases and elements weren't searched for opposed orders of spins that no one atom holds, which could lower some of them.", "The relaxed crystal is itself among the listed phases, one from Alexandria.", "Each spin is spread over several atoms or lies between them. The spin density's absolute value adds up to 0.50 μB per formula unit, and the moments within atomic spheres, without their signs, to 0.21. The state that counts as parallel spins has a net moment of 0.30 μB per formula unit. DFT often gives a metal weak moments that the real one lacks, so this one's may not be real."]}, "run_times": {"relaxation_and_ground_state": ["The learned potential PET-MAD, first guess at the structure, which DFT may not use (6 atoms): 11 s on 4 vCPUs (AMD EPYC).", "r²SCAN single point, 11 runs: from 6 s (6 atoms, 324 k-points, light settings) to 51 s (12 atoms, 192 k-points, spin-polarised, light settings) on 4 vCPUs (AMD EPYC), summing to 3.7 min.", "r²SCAN single point (12 atoms, 192 k-points, spin-polarised, light settings): 23 s on 16 vCPUs (AMD EPYC).", "r²SCAN relaxation, 2 runs (6 atoms): 10 s (588 k-points, 4 steps) and 16 s (256 k-points, spin-polarised, 5 steps) on 16 vCPUs (AMD EPYC).", "r²SCAN single point, 13 runs (spin-polarised): from 6 s (6 atoms, 128 k-points, light settings) to 2.2 min (12 atoms, 392 k-points) on 4 vCPUs (Intel Xeon), summing to 11 min.", "r²SCAN single point with band energies (6 atoms, 588 k-points, bands at 156 k-points, spin-polarised): 2.2 min on 4 vCPUs (Intel Xeon).", "Together these used 81 vCPU-minutes."]}}